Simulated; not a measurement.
{"formula": "CuGaSe2", "space_group": "I-42d", "property": "an insulator's quasiparticle gap, as photoemission measures it", "method": {"name": "G₀W₀, starting from the crystal as relaxed in r²SCAN", "program": "dft", "settings": {"start": "HSE06"}, "as_run": ["G₀W₀ from HSE06, by the DFT code, on the structure that r²SCAN relaxed in the DFT code, with the screening's full dependence on frequency and without spin–orbit coupling or phonons."], "by_quantity": ["band gap, least direct gap: G₀W₀ from HSE06"], "in_general": "One step of many-body perturbation theory corrects a starting functional's band edges for screened exchange and correlation. Excitons, phonons and spin–orbit coupling, which usually lower absorption edges, are left out. Started from r²SCAN it averaged 0.1 eV above 24 simple solids' measured gaps, and started from HSE06 0.3, scattering by 0.2. Those tests extrapolated the basis, where this calculation takes the DFT code's correction for it, and their errors needn't hold where compact d or f levels form a band edge. The DFT code calculates the quasiparticle levels. Our own scripts extrapolate them in k-points, apply the DFT code's correction for the incomplete basis, interpolate the corrections onto the crystal's denser bands, and for heavy atoms may estimate spin–orbit coupling from its effect in r²SCAN."}, "notes": ["G₀W₀ from HSE06, by the DFT code, on the structure that r²SCAN relaxed in the DFT code, with the screening's full dependence on frequency and without spin–orbit coupling or phonons."], "caution": "Some of these results are doubtful; see the notes after them.", "values": {"band_gap_by_G₀W₀_from_HSE06_in_eV": 1.7, "least_direct_gap_by_G₀W₀_from_HSE06_in_eV": 1.7, "excess_of_the_least_direct_gap_over_the_band_gap_by_G₀W₀_from_HSE06_in_eV": 0}, "structure": {"cell": {"a": 5.608, "c": 11.097}, "sites": [["Cu", "4a", 0, 0, 0], ["Ga", "4b", 0, 0, 0.5], ["Se", "8d", 0.2464, 0.25, 0.125]], "relaxed_in": "r²SCAN", "starting_structure": "a measured one from the Crystallography Open Database"}, "notes_on_the_results": {"notes": ["Band gap by G₀W₀: 1.70 eV, direct, at Γ.", "In HSE06, G₀W₀'s two edge states lie 1.35 eV apart. With bare exact exchange in place of HSE06's exchange and correlation they would lie 8.3 eV apart, so screening takes back 6.6 eV. The quasiparticles' weights Z are 0.76 at the top and 0.81 at the bottom.", "Convergence: 75 k-points, with the screening and the empty bands cut off at 100 eV, give an unconverged 1.38 eV between the final edge states. Extrapolating the mesh, from 32 and 75 points, changes that by +0.02 eV. The DFT code's own correction for the incomplete basis, taken from two further runs on that finer mesh, one without it and one with it and with the program's own choice of bands and screening cutoff, changes those states' separation by +0.30 eV. The numerical error is about ±0.25 eV, mostly from the basis. That error's share from the basis isn't measured for this crystal, but is taken as 40% of the correction, and at least 0.25 eV.", "The compact d levels of Cu converge very slowly with the basis in GW, so where they form a band edge, the gap rests on the DFT code's correction for that basis, and may be off by a few tenths of an eV. Spin–orbit coupling narrows r²SCAN's gap by 0.03 eV."], "on_the_method": {"caveats": ["The compact d levels of Cu converge very slowly with the basis in GW, so where they form a band edge, the gap rests on the DFT code's correction for that basis, and may be off by a few tenths of an eV.", "The numerical error is about ±0.25 eV, mostly from the basis. That error's share from the basis isn't measured for this crystal, but is taken as 40% of the correction, and at least 0.25 eV."], "uncertainty_of_the_calculation": {"band gap": "0.25 eV"}}}, "run_times": {"this_calculation": ["G₀W₀@HSE06 quasiparticle energies with their ground state (8 atoms, 32 k-points, 460 bands, 100 eV screening cutoff): 11 min on 4 vCPUs (Intel Xeon).", "G₀W₀@HSE06 quasiparticle energies with their ground state (8 atoms, 75 k-points, 460 bands, 100 eV screening cutoff): 12 min on 16 vCPUs (AMD EPYC).", "G₀W₀@HSE06 quasiparticle energies without the basis correction, with their ground state (8 atoms, 75 k-points, 460 bands, 100 eV screening cutoff): 99 s on 16 vCPUs (Intel Xeon).", "G₀W₀@HSE06 quasiparticle energies with the basis correction, with their ground state (8 atoms, 75 k-points, 308 bands, 100 eV screening cutoff): 1.7 min on 16 vCPUs (Intel Xeon).", "r²SCAN single point with band energies, 2 runs (8 atoms, 147 k-points): 8 s (bands at 1 k-point) and 10 s (bands at 11 k-points) on 4 vCPUs (Intel Xeon).", "r²SCAN+SOC single point with band energies (8 atoms, 5×5×5 k-mesh, with a search for the band edges over many further k-points): 2.2 min on 16 vCPUs (Intel Xeon).", "Together these used 5.4 vCPU-hours."]}}